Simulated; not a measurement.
{"formula": "LiYSiO4", "space_group": "P2_1/c", "property": "surface energy and band edges", "of": {"face": "(0 1 1)", "termination": "Li, with O at 0.81 Å beneath it as cut"}, "method": {"name": "r²SCAN on a slab, with HSE06 for the band edges that are marked so", "program": "dft", "known_error": "In our tests on ten faces, ionisation energies were on average 0.4 eV off in HSE06 and 0.8 in r²SCAN, and up to 1.1 and 1.7 too low (MgO), and seven faces' affinities 0.3 and 0.4 eV off on average, and up to 0.9 and 1.2; the surface energy is untested."}, "notes": ["The band edges are the crystal's own, and leave out the face's states in the gap.", "The cut isn't flat, but goes round some atoms.", "The cut breaks 9.5 Li–O (1.92 to 2.07 Å) and 6.3 Y–O (2.28 to 2.29 Å) bonds per nm², for the two new faces together.", "The slab is bare and stoichiometric. A learned potential (PET-OMat) chose its cut and starting positions, from which r²SCAN relaxed it, with its middle held. A reconstruction may have been missed.", "The remaining notes are on the crystal's structure and ground state.", "The gap in r²SCAN is typically 20 to 30% too narrow, by our tests."], "values": {"surface_energy_J_per_m2": 1.0, "ionisation_energy_eV": 6.05, "electron_affinity_eV": 0.18, "ionisation_energy_hse06_eV": 6.85, "electron_affinity_hse06_eV": -0.13, "gap_at_face_eV": 3.72, "filled_surface_states_above_valence_top_eV": 0.82, "empty_surface_states_below_conduction_bottom_eV": 1.33, "tensile_surface_stress_averaged_over_directions_N_per_m": -0.7, "outer_atoms_move_out_from_slab_middle_A": {"Li": -0.41}}, "structure": {"cell": {"a": 5.405, "b": 6.181, "c": 10.835, "beta": 113.59}, "sites": [["Li", "4e", 0.0799, 0.1337, 0.4305], ["Y", "4e", 0.4465, 0.6177, 0.6523], ["Si", "4e", 0.0947, 0.6512, 0.3588], ["O", "4e", 0.1843, 0.6633, 0.9747], ["O", "4e", 0.2252, 0.0713, 0.9447], ["O", "4e", 0.2312, 0.1402, 0.2236], ["O", "4e", 0.2393, 0.6613, 0.2518]], "relaxed_in": "r²SCAN", "starting_structure": "a calculated one from the Materials Project", "slab": {"atoms": 84, "thickness_A": 15.7, "surface_cell": {"a": 5.4, "b": 11.74, "gamma": 95.2}}}, "ground_state": {"method": "r²SCAN", "program": "dft", "energy_above_hull_meV_per_atom": 0, "magnetic_order": "none"}, "run_times": {"this_property": ["The learned potential PET-OMat, first guess at the structure, which DFT may not use (28 atoms): 8 s on 4 vCPUs (Intel Xeon).", "The learned potential PET-OMat, screening and relaxations of candidate slabs, 4 runs: from 2.5 min (at most 128 atoms, 1 face) to 15 min (at most 128 atoms, 15 faces) on 16 vCPUs, summing to 27 min.", "r²SCAN relaxation in a fixed cell (112 atoms, 4 k-points, cell with vacuum, 6 steps): 5 s on one H100 GPU.", "r²SCAN relaxation in a fixed cell (112 atoms, 4 k-points, cell with vacuum, 6 steps): 72 s on 16 vCPUs (Intel Xeon).", "r²SCAN single point, 4 runs: from 20 s (28 atoms, 54 k-points) to 2.5 min (112 atoms, 6 k-points, cell with vacuum) on 4 vCPUs, summing to 5.0 min.", "r²SCAN relaxation in a fixed cell, 8 runs (cell with vacuum): from 19 s (56 atoms, 9 k-points, 6 steps) to 92 s (168 atoms, 4 k-points, 8 steps) on 16 vCPUs, summing to 5.5 min.", "r²SCAN single point, 12 runs (cell with vacuum): from 17 s (56 atoms, 6 k-points) to 1.9 min (168 atoms, 6 k-points) on 16 vCPUs, summing to 7.1 min.", "r²SCAN single point, 2 runs: 16 s (28 atoms, 48 k-points) and 29 s (56 atoms, 6 k-points, cell with vacuum) on 4 vCPUs.", "r²SCAN single point with band energies, 5 runs (cell with vacuum): from 47 s (84 atoms, 16 k-points, bands at 29 k-points) to 3.1 min (168 atoms, 6 k-points, bands at 14 k-points) on 16 vCPUs, summing to 8.2 min.", "r²SCAN single point with band energies, 2 runs (28 atoms, bands at 1 k-point): 19 s (18 k-points) and 24 s (24 k-points) on 4 vCPUs (Intel Xeon).", "HSE06 single point, 6 runs: from 12 s (28 atoms, 18 k-points) to 3.1 min (56 atoms, 6 k-points, cell with vacuum) on 16 vCPUs, summing to 8.9 min.", "Together these used 16 vCPU-hours and 5 s of an H100.", "These runs were for 5 cuts of its faces together."]}}